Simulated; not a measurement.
{"formula": "Ga2SnO4", "space_group": "Ama2", "property": "band gap", "method": {"name": "HSE06, without phonons or spin–orbit coupling, but for the values that name the coupling", "program": "dft"}, "notes": ["The change that spin–orbit coupling makes to the gap is from HSE06 made self-consistent with it.", "Coordinates of k are in the reciprocal axes of the conventional cell."], "values": {"band_gap_eV": 4.17, "gap_type": "indirect", "valence_top_at": "zone-boundary point k = (0.5, 0.5, 0.5)", "conduction_bottom_at": "Γ", "least_direct_gap_eV": 4.22, "least_direct_gap_at": "zone-boundary point k = (0, 0.5, 0.5)", "band_gap_with_spin_orbit_eV": 4.15, "least_direct_gap_with_spin_orbit_eV": 4.21}, "structure": {"cell": {"a": 8.456, "b": 9.568, "c": 5.162}, "sites": [["Ga", "8c", 0.0514, 0.1704, 0], ["Sn", "4b", 0.25, 0.0469, 0.4752], ["O", "4a", 0, 0, 0.1324], ["O", "4b", 0.25, 0.1855, 0.158], ["O", "8c", 0.07, 0.1895, 0.647]], "relaxed_in": "r²SCAN", "starting_structure": "a calculated one, made by putting other elements into a structure from the Materials Project or the Crystallography Open Database and relaxing it with the learned potential PET-OMat"}, "ground_state": {"method": "r²SCAN", "program": "dft", "energy_above_hull_meV_per_atom": 69, "band_gap_eV": 3.49, "band_gap_with_spin_orbit_eV": 3.47, "magnetic_order": "none"}, "notes_on_the_results": {"on_the_method": {"known_error": "In our tests on crystals other than halides to which it gave 4 to 6 eV, HSE06 missed 14 measured band gaps by 0.4 eV on average, nearly always too narrow, and 28 edges of absorption by as much, either way."}}, "run_times": {"this_property": ["HSE06 single point (14 atoms, 32 k-points): 13 s on 16 vCPUs (AMD EPYC).", "HSE06 single point with band energies (14 atoms, 24 k-points, bands at 1 k-point): 20 s on 16 vCPUs (AMD EPYC).", "HSE06+SOC single point with band energies (14 atoms, 24 k-points, bands at 1 k-point): 2.5 min on 16 vCPUs (AMD EPYC).", "Together these used 50 vCPU-minutes."]}}